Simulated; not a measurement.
{"formula": "Ti5NbRh4", "space_group": "P4/mmm", "property": "electric field gradients and quadrupole couplings", "method": {"name": "r²SCAN", "program": "dft", "known_error": "In our tests on 74 crystals, 83 quadrupole couplings of various elements lay typically 10% from the measured ones, and within 25% four times in five, though small ones can be far off."}, "notes": ["The gradients are for atoms at rest. Vzz is the tensor's principal value of largest size. A coupling is the size of eQVzz/h, for the isotope's tabulated quadrupole moment Q (Stone, IAEA, INDC(NDS)-0833, 2021). A site's number counts its element's sites in the structure's order."], "caution": "Some of these results are doubtful; see the notes after them.", "structure": {"cell": {"a": 3.138, "c": 15.463}, "sites": [["Ti", "1a", 0, 0, 0], ["Ti", "2g", 0, 0, 0.1946], ["Ti", "2g", 0, 0, 0.3926], ["Nb", "1d", 0.5, 0.5, 0.5], ["Rh", "2h", 0.5, 0.5, 0.0968], ["Rh", "2h", 0.5, 0.5, 0.2886]], "relaxed_in": "r²SCAN", "starting_structure": "a guess, made by putting other elements into a known structure and scaling its cell"}, "values": {"sites": {"Ti1": {"Vzz_1e21_V_per_m2": 0.7, "asymmetry": 0.0, "isotope": "49Ti", "quadrupole_coupling_size_MHz": 4.2, "highest_NQR_line_MHz": 0.899}, "Ti2": {"Vzz_1e21_V_per_m2": 0.79, "asymmetry": 0.0, "isotope": "49Ti", "quadrupole_coupling_size_MHz": 4.7, "highest_NQR_line_MHz": 1.01}, "Ti3": {"Vzz_1e21_V_per_m2": 0.36, "asymmetry": 0.0, "isotope": "49Ti", "quadrupole_coupling_size_MHz": 2.14, "highest_NQR_line_MHz": 0.458}, "Nb": {"Vzz_1e21_V_per_m2": 9.34, "asymmetry": 0.0, "Vzz_axis": "along c", "isotope": "93Nb", "quadrupole_coupling_size_MHz": 72.3, "highest_NQR_line_MHz": 12.0}, "Rh1": {"Vzz_1e21_V_per_m2": -3.46, "asymmetry": 0.0}, "Rh2": {"Vzz_1e21_V_per_m2": -5.65, "asymmetry": 0.0}}}, "ground_state": {"method": "r²SCAN", "program": "dft", "energy_above_hull_meV_per_atom": 50, "magnetic_order": "none"}, "notes_on_the_results": {"notes": ["By Löwdin's projections, Nb's d orbitals hold 4.59 electrons, and dxy + dx²−y² − (dxz + dyz)/2 − dz² is +0.03, with z along the axis of Vzz. These counts move charge from anions to cations, so they compare only between sites with like neighbours, and to about 0.03 electron. A positive imbalance makes Vzz more positive, but uneven p orbitals, which aren't counted, often outweigh it.", "At Ti1, Ti2, Ti3, Rh1 and Rh2, a coarser mesh of k-points may change the gradient by up to a quarter, or by 0.04 × 10²¹ V/m² where it is small."]}, "run_times": {"this_property": ["r²SCAN single point with electric field gradients (10 atoms, 2,646 k-points): 21 s on 16 vCPUs (AMD EPYC).", "r²SCAN single point with electric field gradients (10 atoms, 1,176 k-points): 19 s on 4 vCPUs (AMD EPYC).", "r²SCAN single point (10 atoms, 576 k-points): 28 s on 4 vCPUs (Intel Xeon).", "Together these used 8.7 vCPU-minutes."]}}